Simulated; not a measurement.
{"formula": "LaCo6Ge6", "space_group": "P6/mmm", "property": "electric field gradients and quadrupole couplings", "method": {"name": "r²SCAN", "program": "dft", "known_error": "In our tests on 74 crystals, none a known magnet or with a U, 83 quadrupole couplings lay typically 10% from the measured ones, but small ones can be far off, and in four salts with nearly degenerate d orbitals Fe's Mössbauer splittings were mostly 1.6 to 3 times too large."}, "notes": ["The gradients are for atoms at rest. Vzz is the tensor's principal value of largest size. A coupling is the size of eQVzz/h, for the isotope's tabulated quadrupole moment Q (Stone, IAEA, INDC(NDS)-0833, 2021). A site's number counts its element's sites in the structure's order.", "The remaining notes are on the crystal's structure and ground state.", "r²SCAN puts the magnetic metals Cr, Fe and Co too low in energy beside many of their compounds, so one that has been made can seem unstable, most of all where that element is among its competing phases.", "r²SCAN can give a metal moments that are too large, or that the real one lacks, and can choose the wrong order."], "caution": "Some of these results are doubtful; see the notes after them.", "values": {"sites": {"La": {"Vzz_1e21_V_per_m2": -5.78, "asymmetry": 0.16, "isotope": "139La", "quadrupole_coupling_size_MHz": 28.8, "highest_NQR_line_MHz": 6.15}, "Co": {"Vzz_1e21_V_per_m2": -1.97, "asymmetry": 0.13, "Vzz_axis": "at right angles to c", "isotope": "59Co", "quadrupole_coupling_size_MHz": 20.0, "highest_NQR_line_MHz": 4.29}, "Ge1": {"Vzz_1e21_V_per_m2": -8.78, "asymmetry": 0.28, "isotope": "73Ge", "quadrupole_coupling_size_MHz": 41.6, "highest_NQR_line_MHz": 6.89}, "Ge2": {"Vzz_1e21_V_per_m2": -14.0, "asymmetry": 0.14, "isotope": "73Ge", "quadrupole_coupling_size_MHz": 66.2, "highest_NQR_line_MHz": 11.0}, "Ge3": {"Vzz_1e21_V_per_m2": -12.2, "asymmetry": 0.06, "isotope": "73Ge", "quadrupole_coupling_size_MHz": 57.8, "highest_NQR_line_MHz": 9.62}}}, "structure": {"cell": {"a": 5.153, "c": 7.902}, "sites": [["La", "1a", 0, 0, 0], ["Co", "6i", 0.5, 0, 0.2543], ["Ge", "2c", "1/3", "2/3", 0], ["Ge", "2d", "1/3", "2/3", 0.5], ["Ge", "2e", 0, 0, 0.3498]], "relaxed_in": "r²SCAN", "starting_structure": "a guess, made by putting other elements into another crystal's structure, and relaxing or resizing it with learned potentials"}, "ground_state": {"method": "r²SCAN", "program": "dft", "energy_above_hull_meV_per_atom": 157, "magnetic_order": "antiferromagnetic"}, "notes_on_the_results": {"notes": ["Among the atoms of Co, Vzz lies along 3 different directions.", "By Löwdin's projections, Co's d orbitals hold 7.94 electrons, and dxy + dx²−y² − (dxz + dyz)/2 − dz² is +0.01, with z along the axis of Vzz. These counts move charge from anions to cations, so they compare only between sites with like neighbours, and to about 0.03 electron. A positive imbalance makes Vzz more positive, but uneven p orbitals, which aren't counted, often outweigh it.", "At La, Ge1, Ge2 and Ge3, a coarser mesh of k-points may change the gradient by up to a quarter, or by 0.04 × 10²¹ V/m² where it is small.", "The gradients are those of the magnetic state, whose order, uneven filling of the orbitals or slight distortion can give a site a gradient or an asymmetry that the structure's symmetry forbids. Where it makes a site's atoms differ, the largest is given. Vzz runs from −1.97 to −1.41 at Co. An NQR line leaves out the hyperfine field of that order, which would split it."]}, "run_times": {"this_property": ["r²SCAN single point with electric field gradients, 2 runs (13 atoms, spin-polarised): 3.1 min (480 k-points) and 6.5 min (1,024 k-points) on 16 vCPUs (Intel Xeon).", "r²SCAN single point (13 atoms, 480 k-points, spin-polarised): 3.1 min on 16 vCPUs (AMD EPYC).", "Together these used 3.4 vCPU-hours."]}}